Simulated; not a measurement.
{"formula": "ZnNiPt2O6", "space_group": "Cmmm", "property": "large polarons", "method": {"name": "r²SCAN+U (U = 2.4 eV on Ni), by Fröhlich's model and Feynman's solution of it, from the band masses, the Born charges and the vibrations at Γ", "program": "dft", "known_error": "In our tests on six simple semiconductors and halides, the electrons' coupling lay within 20% of the value that follows from measurements in five (listed by Devreese, arXiv:cond-mat/0004497) and was half of it in CuCl (whose measured phonon we took from memory), and holes, edges of d or f bands and compounds of Pb, Bi or Po weren't tested."}, "notes": ["Spin–orbit coupling is left out. Where an edge is made of the levels of Pt, other than s levels, it can change that carrier's mass severalfold, and the other values change with the mass.", "Masses are in electron masses, at the polar phonons' energy from each band edge, and α is the Fröhlich coupling. The model leaves out short-range forces, which can trap a carrier whatever its α.", "Here k is in the reciprocal vectors of the cell that is given.", "The remaining notes are on the crystal's structure and ground state.", "In a compound of low-spin Fe, Co or Ni without moments, the gap in r²SCAN+U can be too wide as well as too narrow."], "caution": "Some of these results are doubtful; see the notes after them.", "values": {"electron_frohlich_coupling": null, "electron_polaron_binding_meV": null, "electron_polaron_mass_m_e": null, "hole_frohlich_coupling": 0.975, "hole_polaron_binding_meV": 34, "hole_polaron_mass_m_e": 1.4, "mean_longitudinal_polar_phonon_meV": 35}, "structure": {"cell": {"a": 6.932, "b": 9.758, "c": 3.136}, "sites": [["Zn", "2a", 0, 0, 0], ["Ni", "2b", 0.5, 0, 0], ["Pt", "4f", 0.25, 0.25, 0.5], ["O", "4j", 0, 0.1448, 0.5], ["O", "8p", 0.1971, 0.3739, 0]], "relaxed_in": "r²SCAN+U (U = 2.4 eV on Ni)", "starting_structure": "a calculated one, made by putting other elements into a structure from the Materials Project or the Crystallography Open Database and relaxing it with the learned potential PET-OMat"}, "ground_state": {"method": "r²SCAN+U", "program": "dft", "energy_above_hull_meV_per_atom": 51, "magnetic_order": "none"}, "notes_on_the_results": {"notes": ["ε∞ is 8.15 and ε₀ is 12.4, and 1/ε∞ − 1/ε₀, as a mean over directions, is 0.0420. The longitudinal polar modes that screen most lie between 12 and 90 meV. One mean stands for them only roughly.", "Electrons, at a point near k = (0, 0.67, 0.5): the conductivity mass is 3.0, and α uses ⟨√m⟩² = 3.3. Summed over the polar modes, α is 1.72, and with a mean phonon of 34 meV the length √(ħ/2mω) is 5.8 Å. The polaron is bound by 59.1 meV, and its mass is 4.2. By direction and band, the masses run from about 2.0 to 8.6 or more, so one mass stands for them only roughly. So heavy a carrier, with so short a length, may really be a small polaron, which this model doesn't describe. None of these numbers for the electrons counts as a value, since in r²SCAN+U another valley at a point near k = (0, 1, 0.32), or a flat stretch of the band, lies within 0.05 eV of their edge, and the model leaves that out.", "Holes, at Γ: the conductivity mass is 1.2, and α uses ⟨√m⟩² = 1.2. Summed over the polar modes, α is 0.97, and with a mean phonon of 35 meV the length √(ħ/2mω) is 9.7 Å. The polaron is bound by 34.3 meV, and its mass is 1.4.", "With so narrow a calculated gap, ε∞ and a light band's mass can be far off, and the polarons' values with them."]}, "run_times": {"this_property": ["r²SCAN+U DFPT Γ-point phonons, permittivity and Born charges with their ground state (10 atoms, 144 k-points, further k-points of its own for the field's response): 40 s on 16 vCPUs (AMD EPYC).", "r²SCAN+U single point with band energies, 4 runs (10 atoms, 384 k-points): from 12 s (bands at 7 k-points) to 17 s (bands at 98 k-points) on 4 vCPUs (AMD EPYC), summing to 56 s.", "Together these used 14 vCPU-minutes."]}}